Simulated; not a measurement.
{"formula": "RbGdCuTe3", "space_group": "Cmcm", "property": "orbital make-up of the electronic states", "method": {"name": "r²SCAN+rVV10, with Löwdin's projections of the states", "program": "our DFT code", "known_error": "In our tests on 61 crystals, our DFT code and VASP agreed within 0.05 eV on a centre and 1 point on a share nine times in ten, but another choice of orbitals often changes a share by 10 to 60% of itself, and typically moves a centre by 0.1 eV, or by 0.3 for an early metal's d and 0.7 for a metal's p."}, "notes": ["Our DFT code projects the states on free atoms' orbitals, made orthogonal by Löwdin's method, and our own script averages over energy, so counts and shares are approximate.", "A shell's centre is the mean energy of the middle 80% of its filled states, over all its element's atoms, and its marks are the means around their 10% and 90% points. Its count includes its share of the bonds, so a formally empty shell has one too.", "r²SCAN puts Gd's filled 4f states about 3 eV too high, and its empty ones too low.", "Energies are from the Fermi level, and states are counted down to −12 eV, or −17 for Rb 4p, Gd 5d, Te 5s and Te 5p. A shell may have gaps between its marks, so its centre is a mean and needn't be a level. Weight in a distant band can pull a mark far out, and the centre too.", "Densities of states are of both spins, and are converged to about 5%, except beside narrow peaks and in dips. Those at the Fermi level are averaged over about 0.1 eV, so beside a steep edge they take in its tail.", "The empty d shell of Rb isn't projected on, though those of Ca, Sr and Ba are. So the other atoms' figures take in part of that weight, and can read up to about a fifth higher than they would beside one of those three.", "The rest of the states lies in shells that aren't named, such as most elements' outer s, or in no orbital, as between the atoms. Most metals' empty p shells aren't projected on, so their neighbours' counts and shares take in part of that weight.", "The d shell of Gd is wide enough to take in part of the neighbours' states, so its weight in the filled states and at the Fermi level can be too high.", "These states are calculated without spin–orbit coupling, which would split Gd 4f, Rb 4p and Te 5p."], "caution": "The crystal's structure or ground state is in some doubt; see the notes after the results.", "values": {"filled_shells": {"Rb 4p": {"electrons_per_atom": 6.0, "centre_eV": -10.93, "lower_mark_eV": -11.2, "upper_mark_eV": -10.4}, "Gd 5d": {"electrons_per_atom": 2.1, "centre_eV": null, "lower_mark_eV": null, "upper_mark_eV": -0.6}, "Gd 4f": {"electrons_per_atom": 7.1, "centre_eV": -4.8, "lower_mark_eV": -4.8, "upper_mark_eV": -4.8}, "Cu 3d": {"electrons_per_atom": 9.7, "centre_eV": -2.17, "lower_mark_eV": -2.9, "upper_mark_eV": -0.8}, "Te 5s": {"electrons_per_atom": 1.8, "centre_eV": -10.32, "lower_mark_eV": -11.2, "upper_mark_eV": -8.6}, "Te 5p": {"electrons_per_atom": 4.7, "centre_eV": -1.81, "lower_mark_eV": -3.5, "upper_mark_eV": -0.3}}, "states_at_the_fermi_level_per_eV_per_atom": 0.66, "mean_states_per_eV_per_atom_in_ranges_from_the_fermi_level": {"−1.5 to 0 eV": 1.04, "−0.3 to 0 eV": 1.04, "0 to 0.3 eV": 0.39, "0 to 1.5 eV": 0.11}, "shares_at_the_fermi_level_percent": {"Te 5p": 74, "Cu 3d": 17, "Gd 5d": 4, "Gd 4f": 2, "the rest": 3}, "states_at_the_fermi_level_per_eV_per_atom_of_its_element": {"Gd 5d": 0.17, "Gd 4f": 0.067, "Cu 3d": 0.67, "Te 5s": 0.005, "Te 5p": 0.97}}, "structure": {"cell": {"a": 4.239, "b": 16.197, "c": 11.441}, "sites": [["Rb", "4c", 0, 0.257, 0.25], ["Gd", "4a", 0, 0, 0], ["Cu", "4c", 0, 0.5355, 0.25], ["Te", "4c", 0, 0.9374, 0.25], ["Te", "8f", 0, 0.3706, 0.5654]], "relaxed_in": "r²SCAN+rVV10", "starting_structure": "a calculated one from the Open Quantum Materials Database"}, "ground_state": {"method": "r²SCAN+rVV10", "program": "our DFT code", "energy_above_hull_meV_per_atom": 52, "magnetic_order": "ferromagnetic", "kind_of_order_is_decided_in_this_method": false}, "notes_on_the_results": {"notes": ["Part of Gd 5d lies far down, among the s bands, which pull its lower mark down to −9.1 eV, and can pull its centre too, which comes out at −2.52 eV, so neither is given as a value.", "Within 1.5 eV of the Fermi level the density of states, per eV and atom and averaged over about 0.1 eV, is highest (1.18) at −1.00 eV. Within 1.5 eV of the Fermi level it is lowest (0.000) at +1.30 eV.", "The remaining notes are on the crystal's structure and ground state.", "The magnetic order is undecided, since the lowest states are too close to rank with confidence.", "r²SCAN+rVV10 can choose the wrong magnetic order in a metal."]}, "run_times": {"this_property": ["Our DFT code, r²SCAN+rVV10 single point with density of states, 2 runs (12 atoms, 1,536-point k-mesh for the density of states, spin-polarised): 4.3 min (243 k-points) and 14 min (845 k-points) on 16 vCPUs (Intel Xeon)."]}}